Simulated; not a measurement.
{"formula": "Sr2AlHO3", "space_group": "I4mm", "property": "spin–orbit splittings at the band edges", "method": {"name": "r²SCAN with spin–orbit coupling", "program": "dft", "known_error": "In our tests on 11 semiconductors with no atom heavier than tellurium, r²SCAN's split-off energies were typically 5% under the measured ones (in Carrier and Wei, arXiv:cond-mat/0403409), while its gaps are usually too narrow, and its spin splittings have had only one test against measurement (Sakano et al., arXiv:1205.3005)."}, "notes": ["The bands, and so the gap, were made self-consistent with spin–orbit coupling, with no atom moved.", "Coordinates of k are in the reciprocal axes of the conventional cell.", "The remaining notes are on the crystal's structure and ground state.", "The gap in r²SCAN is typically 20 to 30% too narrow, by our tests."], "values": {"r²SCAN_gap_without_the_coupling_eV": 4.29, "r²SCAN_gap_with_the_coupling_eV": 4.29, "valence_top_at": "near k = (0.5, 0.5, 0.33)", "conduction_bottom_at": "zone-boundary point k = (0.5, 0, 0.5)", "valence_spin_splitting_meV": 0, "valence_spin_splitting_coefficient_α_eV_Å": "under 0.05", "conduction_spin_splitting_meV": 0, "conduction_spin_splitting_coefficient_α_eV_Å": "under 0.05"}, "structure": {"cell": {"a": 3.754, "c": 12.841}, "sites": [["Sr", "2a", 0, 0, 0], ["Sr", "2a", 0, 0, 0.2744], ["Al", "2a", 0, 0, 0.621], ["O", "2a", 0, 0, 0.4766], ["O", "4b", 0, 0.5, 0.1426], ["H", "2a", 0, 0, 0.8062]], "relaxed_in": "r²SCAN", "starting_structure": "a calculated one, made by putting other elements into a structure from the Materials Project or the Crystallography Open Database and relaxing it with the learned potential PET-OMat"}, "ground_state": {"method": "r²SCAN", "program": "dft", "energy_above_hull_meV_per_atom": 20, "magnetic_order": "none"}, "notes_on_the_results": {"notes": ["Without the coupling, neither edge is a threefold level that lies clear of the other bands, so no split-off energy is given.", "Spins at the valence edge: the band's two branches lie within 1 meV of each other. Near the zone-boundary point k = (0.5, 0.5, 0) they have no splitting that is linear in k, or one with a coefficient under 0.05 eV Å. The fit gives about 0.005, which is too small to be resolved here.", "Spins at the conduction edge: the band's two branches lie within 1 meV of each other. Near the zone-boundary point k = (0.5, 0, 0.5) they have no splitting that is linear in k, or one with a coefficient under 0.05 eV Å. The fit gives about 0.032, which is too small to be resolved here."]}, "run_times": {"this_property": ["r²SCAN+SOC single point with band energies (7 atoms, 100 k-points, with a search for the band edges over many further k-points): 9 s on 16 vCPUs (Intel Xeon)."]}}